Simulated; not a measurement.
{"formula": "CsPaCl14", "space_group": "P1", "property": "relaxed structure and formation energy", "method": {"name": "r²SCAN+rVV10", "program": "dft", "known_error": "On compounds of Pa to Cm in our tests, with or without rVV10, it missed over 50 measured formation enthalpies by 0.07 to 0.08 eV per atom and 147 volumes by 2.2% on average. Its competing phases and elements may have used any of our builds. Put on one zero, their energies agreed within 0.13 meV per atom in nine of ten, but about one magnetic run in fifty ended in another state."}, "notes": ["The values with spin–orbit coupling rest on a further run, with no atom moved. All the others leave it out. With Pa to Cm we haven't tested the coupling's effect on the formation energy against measurement, and it can differ much between functionals and between programs.", "The hull is built from a list of measured and predicted phases of these elements, in the same method. Most of those were relaxed by a learned potential and then loosely by DFT, which in a few left the potential's cell as it was.", "In our tests the cohesive energies of Th to Cm missed by up to 1 eV per atom.", "A label such as Cl1 counts that element's sites, in the structure's order.", "The formation energy is relative to bcc Cs, tetragonal Pa and Cl₂ molecules.", "Our list of phases has no other structure of this formula, so none was compared.", "Few compounds of Pa have been made, so a missing competing phase is likelier than usual.", "DFT overbinds the Cl₃⁻ ion. In our test of the free ion, Cl⁻ and Cl₂ bind by 1.07 eV in CCSD(T), but by 1.50 in r²SCAN and 1.29 in HSE06. So a crystal that holds it can seem more stable than it is, by about that difference for each ion. In our tests on three salts of Br₃⁻ and I₃⁻, which are measured from the solid halogens, r²SCAN and HSE06 differed by under 0.1 eV, against 0.6 to 0.7 for those of F₃⁻.", "Protactinium has no stable isotope, so this crystal is radioactive.", "Where empty 5f levels set the gap, that in r²SCAN+rVV10 can be far narrower than a hybrid functional's, and we haven't tested it against measurement."], "caution": "Some of these results are doubtful; see the notes after them.", "structure": {"cell": {"a": 6.124, "b": 6.974, "c": 11.246, "alpha": 89.11, "beta": 94.71, "gamma": 86.38}, "sites": [["Cs", "1a", 0, 0, 0], ["Pa", "1a", 0.5919, 0.4499, 0.7343], ["Cl", "1a", 0.3818, 0.4209, 0.5349], ["Cl", "1a", -0.0814, 0.2445, 0.6771], ["Cl", "1a", 0.3552, 0.4046, 0.0765], ["Cl", "1a", 0.127, 0.3948, 0.2029], ["Cl", "1a", 0.1995, 1.057, 0.4222], ["Cl", "1a", 0.2815, 0.6717, 0.7978], ["Cl", "1a", 0.7828, 0.7532, 0.644], ["Cl", "1a", 0.5248, -0.0545, 0.1551], ["Cl", "1a", 0.4774, -0.0974, 0.5281], ["Cl", "1a", 0.6689, 0.6762, 0.2543], ["Cl", "1a", 0.4586, 0.1467, 0.825], ["Cl", "1a", 0.8019, 0.5147, -0.0661], ["Cl", "1a", 0.8177, 0.3988, 0.352], ["Cl", "1a", 0.9722, 0.8648, 0.3473]], "relaxed_in": "r²SCAN+rVV10", "before_relaxation": {"source": "a calculated one from the Alexandria database", "space_group": "P1", "cell": {"a": 7.487, "b": 8.17, "c": 11.982, "alpha": 80.78, "beta": 88.23, "gamma": 67.07}, "sites": [["Cs", "1a", 0, 0, 0], ["Pa", "1a", 0.3592, 0.3919, 0.9008], ["Cl", "1a", 0.0774, 0.3795, 0.4742], ["Cl", "1a", 0.1027, 0.3287, 0.8016], ["Cl", "1a", 0.1151, 0.5227, 0.0502], ["Cl", "1a", 0.1228, 0.6356, 0.3779], ["Cl", "1a", 0.2011, 0.8561, 0.2861], ["Cl", "1a", 0.2418, 0.7144, 0.7838], ["Cl", "1a", 0.4297, 0.8701, 0.6089], ["Cl", "1a", 0.4661, 0.0774, 0.0237], ["Cl", "1a", 0.522, 0.0196, 0.4838], ["Cl", "1a", 0.5681, 0.2937, 0.3169], ["Cl", "1a", 0.6072, 0.2575, 0.7568], ["Cl", "1a", 0.6178, 0.4511, 0.0011], ["Cl", "1a", 0.799, 0.3386, 0.3844], ["Cl", "1a", 0.8221, 0.8247, 0.4335]]}}, "values": {"formation_energy_eV_per_atom": -1.174, "energy_above_hull_meV_per_atom": 89, "cohesive_energy_eV_per_atom": 2.8, "band_gap_eV": 1.79, "gap_is_direct": true, "least_direct_gap_eV": 1.79, "density_g_per_cm3": 2.99, "volume_Å3_per_atom": 29.85, "magnetic_order": "none", "formation_energy_with_spin_orbit_eV_per_atom": -1.18, "band_gap_with_spin_orbit_eV": 1.76, "least_direct_gap_with_spin_orbit_eV": 1.76, "dimensions_of_bonding": 3, "is_polar": true, "nearest_neighbours_Å": {"Cl–Cl": 2.08, "Pa–Cl": 2.51, "Cs–Cl": 3.52}, "neighbours": {"Cs": "11 Cl at 3.52 to 4.02 Å [1 more Cl at 4.33 Å]", "Pa": "6 Cl at 2.51 to 2.70 Å [PaCl₆ octahedron, angles 87 to 95°]", "Cl1": "1 Pa at 2.51 Å", "Cl2 and Cl6": "1 Pa at 2.52 to 2.53 Å and 1 Cs at 3.70 to 3.97 Å", "Cl3": "1 Cl at 2.08 Å and 1 Cs at 3.74 Å", "Cl4 and Cl14": "2 Cl (1 at 2.08 to 2.13 and 1 at 2.51 to 2.63 Å) (172 to 176° apart) and 1 Cs at 3.68 to 4.02 Å", "Cl5": "2 Cl at 2.13 and 2.21 Å (112° apart)", "Cl7": "1 Cl at 2.36 Å and 1 Pa at 2.70 Å", "Cl8": "1 Cl at 2.26 Å and 2 Cs at 3.52 and 3.55 Å", "Cl9": "2 Cl at 2.21 and 2.36 Å (177° apart)", "Cl10": "3 Cl (1 at 2.26, 1 at 2.31 and 1 at 2.51 Å)", "Cl11 and Cl12": "1 Pa at 2.54 to 2.56 Å and 2 Cs at 3.73 to 3.79 Å", "Cl13": "2 Cl at 2.31 and 2.63 Å (87° apart)"}, "lowest_mixture_of_other_formulas": [{"formula": "Cl2", "space_group": "Cmce", "share_of_atoms": 0.5, "formation_energy_eV_per_atom": -0.207, "structure_is_from": "the Materials Project"}, {"formula": "CsPaCl6", "space_group": "C2/c", "share_of_atoms": 0.5, "formation_energy_eV_per_atom": -2.32, "structure_is_by_analogy": true}], "energy_above_that_mixture_meV_per_atom": 89}, "notes_on_the_results": {"notes": ["DFT reaches this structure both by itself and after a learned potential has taken the relaxation's first steps. No distortion of lower symmetry was looked for, except any that an order of spins or orbitals brings, so the crystal may be unstable against one.", "The crystal's relaxation moved far from the starting structure.", "The crystal's strongest bonds, judged by their lengths, formed layers before its relaxation, and now form a three-dimensional network. A bond that joins them, Cl–Cl, has shortened from 2.89 to 2.36 Å.", "No moments survive from a start with parallel spins.", "The band gap is direct, at the zone-boundary point k = (0.5, 0, −0.5). The valence bands are as high at the zone-boundary point k = (0.5, 0, 0), to within 0.01 eV. Here k is in the reciprocal axes of the conventional cell."]}, "run_times": {"relaxation_and_ground_state": ["The learned potential PET-MAD, first guess at the structure, which DFT may not use (16 atoms): 17 s on 4 vCPUs (AMD EPYC).", "r²SCAN+rVV10 single point, 2 runs (16 atoms, 18 k-points, spin-polarised): 24 to 29 s each on 16 vCPUs (Intel Xeon).", "r²SCAN+rVV10 single point (16 atoms, 18 k-points): 21 s on 4 vCPUs (Intel Xeon).", "r²SCAN+rVV10 relaxation, 5 runs (16 atoms): from 12 s (18 k-points, 2 steps) to 60 s (18 k-points, 27 steps) on 16 vCPUs (Intel Xeon), summing to 2.6 min.", "r²SCAN+rVV10 single point with band energies, 3 runs (16 atoms, 24 k-points): from 12 s (bands at 15 k-points) to 42 s (bands at 61 k-points) on 16 vCPUs, summing to 70 s.", "r²SCAN+rVV10+SOC single point with band energies (16 atoms, 18 k-points, bands at 13 k-points): 36 s on 16 vCPUs (Intel Xeon).", "Together these used 87 vCPU-minutes."]}}